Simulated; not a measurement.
{"formula": "AmSi2", "space_group": "I4_1/amd", "property": "plasma frequency and Fermi velocity", "method": {"name": "r²SCAN", "program": "The DFT code and BoltzTraP2 26.3.1", "known_error": "In our tests on 28 metals, its plasma frequencies missed the measured ones by 13% in the median and were mostly too high, most of all in the magnets Fe and FeSn, at 1.7 and 2.6 times the measured."}, "notes": ["BoltzTraP2 interpolated the bands from 525 irreducible k-points. The sums over the Fermi surface are at 300 K, without spin–orbit coupling. The plasma frequency is Drude's, unscreened. All electrons are taken to have one mean free path λ, which isn't calculated. Correlations that make electrons heavier are left out.", "In reality an actinide's 5f bands are much changed by spin–orbit coupling and by correlation, which are left out, so these figures are only a rough guide wherever those bands reach the Fermi level.", "These are the figures of the magnetic order that is given, and can change much with that order.", "The remaining notes are on the crystal's structure and ground state.", "Nearly all the compounds of Am from which the hull is built are copies of like elements' compounds, so a missing competing phase is likelier than usual.", "A partly filled 5f shell has several states in r²SCAN, and a calculation can end in one that is up to 0.1 eV per atom above the lowest, with another gap and another ranking of the magnetic orders. In our tests, r²SCAN's volumes for metals with moments on americium ran from 4 to 15% too large. In our tests against measurement, r²SCAN bound trivalent americium too weakly, by about 0.8 eV for each Am atom, and tetravalent by 0.4. So it can make americium divalent where it really isn't.", "The ground state's moments on americium are the spins alone, without the orbital moments that spin–orbit coupling brings. In trivalent americium, the usual kind, the orbital moment cancels the spin, so americium may really have no moment.", "DFT can miss strong correlation in the 5f bands of americium, so the real states at the Fermi level may be quite different.", "r²SCAN can give a metal moments that are too large, or that the real one lacks, and can choose the wrong order."], "structure": {"origin_choice": 2, "cell": {"a": 4.115, "c": 13.775}, "sites": [["Am", "4a", 0, 0.75, 0.125], ["Si", "8e", 0, 0.25, 0.291]], "relaxed_in": "r²SCAN", "starting_structure": "a guess, made by putting other elements into another crystal's structure, with its cell estimated from like compounds, by learned potentials and a fit to DFT's volumes"}, "values": {"plasma_frequency_eV": 2.29, "rms_fermi_velocity_1e5_m_per_s": 3.77, "resistivity_times_mean_free_path_1e-16_ohm_m2": 38.2, "lowest_plasma_frequency_eV": 1.98, "highest_plasma_frequency_eV": 2.43, "resistivity_times_mean_free_path_along_best_axis_1e-16_ohm_m2": 33.7, "resistivity_times_mean_free_path_along_worst_axis_1e-16_ohm_m2": 52.4}, "ground_state": {"method": "r²SCAN", "program": "dft", "energy_above_hull_meV_per_atom": 0, "magnetic_order": "antiferromagnetic"}, "notes_on_the_results": {"notes": ["The plasma frequency is 2.43 eV in the ab plane and 1.98 along c, with a root mean square of 2.29. On their own k-mesh, these sums have 0.27 states per eV and atom at the Fermi level.", "The resistivity times λ is 33.7 × 10⁻¹⁶ Ω m² in the ab plane and 52.4 along c, with a harmonic mean of 38.2."]}, "run_times": {"this_property": ["r²SCAN single point with band energies, 5 runs (6 atoms, 800 k-points, spin-polarised): from 20 s (bands at 87 k-points) to 66 s (bands at 525 k-points) on 16 vCPUs, summing to 3.7 min.", "BoltzTraP2, band interpolation and Boltzmann transport, 3 runs (6 atoms, 10 bands): from 7 s (87 irreducible k-points) to 9 s (525 irreducible k-points) on 4 vCPUs (Intel Xeon), summing to 23 s.", "Together these used 61 vCPU-minutes."]}}